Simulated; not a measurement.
{"title": "HF replacing NH₂ on (*N)(*O)₂Si(NH₂), with NH₃ as the proton's relay, on amorphous Si₂N₂O with 1.7 NH₂, 3.4 OH and 3.4 NH per nm², at site 2", "sort": "exchange of an end group", "process": "chemical etching, by neutral molecules or atoms in a vacuum, with no ions, light or solvent", "equation": "(*N)(*O)₂Si(NH₂) + HF(g) + NH₃(g) → (*N)(*O)₂SiF + NH₃(g) + NH₃(g)", "notation": "A star marks an atom that is bound to the rest of the solid, a dot a dangling bond, and (g) one molecule or atom in the gas.", "surface": "amorphous Si₂N₂O with 1.7 NH₂, 3.4 OH and 3.4 NH per nm². The values are those of this slab's site 2 alone, and a glass's other sites can differ widely, even with the same formula.", "molecules": ["HF, hydrogen fluoride", "NH₃, ammonia"], "series": [{"series": "A molecule breaks one of a surface atom's bonds (the etchant: HF; the surface: amorphous Si₂N₂O with 1.7 NH₂, 3.4 OH and 3.4 NH per nm²; the site: 2; the bond: to NH₂; the atom's end groups: (NH₂); the atom's bonds to the solid: 3)", "what_changes": "the proton's relay", "here": "NH₃"}, {"series": "A molecule breaks one of a surface atom's bonds (the etchant: HF; the proton's relay: NH₃; the atom's end groups: (NH₂); the atom's bonds to the solid: 3; the kind of bond: an end group's)", "what_changes": "the surface and its site", "here": "amorphous Si₂N₂O with 1.7 NH₂, 3.4 OH and 3.4 NH per nm²; site 2; (*N)(*O)₂Si(NH₂); bond to NH₂"}], "method": {"slab": "The slab was cut from a glass that learned NEP potentials quenched from the melt, and that r²SCAN+rVV10 relaxed to zero stress. Its lower part is held, and the cut bonds there are capped with H. The learned PET-MAD-S 1.6 annealed both the glass and the slab's top, and r²SCAN+rVV10 then chose among several forms. For this record DFT relaxed all but the 43 held atoms of the slab's 115 (Si₃₅N₃₈H₂₄O₁₈), in a periodic cell of 10.92 by 10.79 Å at 90° (1.18 nm²) that is 30 Å high. The cell's sides and the held atoms' places were set beforehand, with our DFT code, another plane-wave PAW code.", "dft": "Plane-wave PAW DFT in VASP 6.6.1, with a cutoff of 500 eV, the Γ point alone, Gaussian smearing of 0.01 eV and a dipole correction. Each gas is one molecule in a box, at the same cutoff. The PAW datasets are VASP's F_GW_new, H_GW, N_GW_new, O_GW_new and Si, whose projectors are applied in real space on slabs. Structures were converged on r²SCAN+rVV10's own forces, to 0.03 eV/Å unless a doubt says otherwise, by our optimiser, in which a learned potential only chooses the next point. Each energy is then a single point from a fresh start, with its total moment held at a whole number. Where a closed shell on a slab had orbitals that polarise easily, or a narrow gap, a start with opposed moments was tried too, and a triplet if that won, if the gap was narrow or, in r²SCAN+rVV10, if one atom had filled and empty levels close together. A molecule with a small gap was tried at other total moments. Other methods began from r²SCAN+rVV10's moments, and on a slab kept an open shell's total. The lowest state is given, and that search can miss a lower one. The values in HSE06-D3(BJ), rev-vdW-DF2 and RPBE are such single points on r²SCAN+rVV10's structures, and not those methods' own minima or saddles. RPBE has no dispersion term, so can put a state that dispersion binds, as it does a large adsorbed molecule, far too high. Short launches in RPBE start each run, seed its spins, and print the charges of r²SCAN+rVV10's orbitals, which they then hold still. Their energies and forces, of which VASP can warn, aren't used. HSE06's exact exchange is on VASP's coarser grid (PRECFOCK = Fast), which by an estimate puts about 1% of such cases off by 0.02 to 0.05 eV, or over 10% of a small value.", "search": "Paths were searched with the potential PET-MAD (PET-MAD-S 1.6, learned from r²SCAN without spin), with D3(BJ) added. From 1 choice of reacting atoms it relaxed 179 poses with the bonds half made, tried to climb from 31 of them to saddles, and drove the bonds from 16 other starts, and found 25 paths, repeats included. 3 of the lowest paths were then tried in DFT. The record gives one that runs downhill from the gas if there is one, and otherwise the lowest, preferring those without side reactions. Each saddle has a negative curvature in DFT, and was followed down on both sides. A lower path, or another reaction altogether, may exist. Any barrier between the gas and the path's start wasn't searched for in DFT. Beside those counts, a second search from 40 new starts, with another learned potential, offered DFT two further paths. The path that is given came from it. The lowest product was also sought by a second search, from new starts. Adsorbed forms were then sought again, by 347 relaxations on PET-MAD, this time also keeping those in which a proton passes to a base. Some began on the nearby NH₂ groups, which was only tried for hydrogen halides. DFT relaxed 3 of the new forms. DFT also relaxed 2 adsorbed forms that an earlier search had met on this surface, for this step or another. That gave the adsorbed complex, in which one gas lies 5.5 Å from the nearest of the surface's reacting atoms.", "zero_point_terms": "They are harmonic, from the vibrations of 13 atoms at and around the reacting bonds, with all the others held. DFT's are from central differences of 0.03 Å, which soften the turning of an X–H, so that a free H₂'s or HF's reads up to about 200i cm⁻¹. "}, "known_errors": ["Where 17 saddles from the same search were set against experiments, mostly for small molecules on silicon and metals, r²SCAN+rVV10's energy from the gas was off by 0.38 eV on average (70% of their mean size), and too low in 16. Against seven measured activation energies of eliminations from silanes, halodisilanes and germanes in the gas, r²SCAN+rVV10 with zero-point terms was off by 0.18 eV on average (8%), and missed our mark on the changes between like reactions (0.28 eV off, or about 100% of their mean size). On those molecules ωB97M-V (7%) and CCSD(T) (5%) met our marks. The highest step of one atom's removal didn't predict the measured activation energies of eight whole etches of Si and SiO₂, and missed our mark. Three of those, all by halogens or their atoms, had a stage for which no path to a stable product was found, and the other five were off by 0.8 eV on average (about 80%). These checks, and any counts of repeated searches, are from calculations in our DFT code, another code. The quickest 26 of 28 steps that were searched afresh in both codes had the same sort of outcome, though in one a search found only a part of the path. Their r²SCAN+rVV10 barriers and other energies differed by a mean 0.018 eV (under 2%), and by at most 0.05 eV but for two reaction energies (0.13 and 0.28 eV), whose searches probably found different products. The other 2 weren't compared.", "In a random 44 steps with a whole barrier, a harder search from another seed moved that by a mean 0.04 eV (3%), and lowered no highest saddle by over 0.05 eV, but in two it found only a barrier 0.3 or 0.5 eV (5 or 48%) higher. Of eight with a partial or stray path, it lowered one by 1.05 eV (75% of those barriers' mean). Of 11 with no barrier, it gave a saddle in one. ", "Energies are electronic ones, extrapolated to no smearing, with no zero-point, thermal or entropy terms and no spin–orbit coupling. They hold for this slab and coverage, and the slab's size wasn't varied for this case.", "A lower adsorbed form may still lie nearby. "], "doubts": ["This is one patch of 1.2 nm² of one glass, whose sites differ from each other and from other patches'. Its top has tetrahedra that share an edge, which may be unusually reactive.", "Some of these results are doubtful; see the notes after them."], "reacting_bonds": {"mechanism_searched": "The reacting Si atom gains F, and the N atom from which it parts gains H. The proton goes by way of NH₃, which takes it and gives up one of its own.", "site_and_mechanism": "by a relay", "bonds_to_form": ["Si84–F116", "N118–H117", "N113–H119"], "bonds_to_break": ["F116–H117", "N118–H119", "Si84–N113"]}, "outcome": "Two saddles were found on the path. The step's largest rise is from the path's end to the products apart.", "values": [{"quantity": "barrier, for a later part of the step", "definition": "The energy of saddle 2 less that of the adsorbed complex. It's the path's largest rise from a minimum to a later saddle. The path itself starts 0.37 eV above the latter, and no barrier between those two was calculated. Each method takes its own largest such value, among the sound states that it calculated, so in RPBE it's from the adsorbed complex to saddle 1.", "eV": {"r²SCAN+rVV10": 0.55, "HSE06-D3(BJ)": 0.6, "rev-vdW-DF2": 0.55, "RPBE": 0.57}, "agreement": "The slab's 3 methods with dispersion span 0.05 eV, or 9% of r²SCAN+rVV10's value.", "zero_point_term_to_add_eV": {"r²SCAN+rVV10": 0.02}}, {"quantity": "saddle's energy from the gas, for a later part of the step", "definition": "The energy of saddle 2 less that of the reactants apart. It's negative where the saddle lies below the gas's level. Each method takes its own largest such value, among the sound states that it calculated, so in HSE06-D3(BJ) and RPBE it's from the reactants apart to saddle 1.", "eV": {"r²SCAN+rVV10": -1.3, "HSE06-D3(BJ)": -1.13, "rev-vdW-DF2": -1.25, "RPBE": -0.41}, "agreement": "The slab's 3 methods with dispersion agree on the sign, and span 0.17 eV, or 13% of r²SCAN+rVV10's value. RPBE, without dispersion, has the same sign as r²SCAN+rVV10.", "zero_point_term_to_add_eV": {"r²SCAN+rVV10": 0.24}}, {"quantity": "reverse barrier, for a part of the step", "definition": "The energy of saddle 2 less that of the path's end. It's the largest such rise on the way back from the path's end. Each method takes its own largest such value, among the sound states that it calculated, so in HSE06-D3(BJ) and RPBE it's from the path's end to saddle 1.", "eV": {"r²SCAN+rVV10": 0.92, "HSE06-D3(BJ)": 1.01, "rev-vdW-DF2": 0.86, "RPBE": 1.06}, "agreement": "The slab's 3 methods with dispersion span 0.15 eV, or 16% of r²SCAN+rVV10's value.", "zero_point_term_to_add_eV": {"r²SCAN+rVV10": 0.03}}, {"quantity": "largest rise", "definition": "Each method's own largest rise from one state to a later one, between the reactants and the products, among the states that it calculated. In r²SCAN+rVV10 it's from the path's end to the products apart.", "eV": {"r²SCAN+rVV10": 1.31, "HSE06-D3(BJ)": 1.32, "rev-vdW-DF2": 1.27, "RPBE": 0.57}, "agreement": "The slab's 3 methods with dispersion span 0.05 eV, or 4% of r²SCAN+rVV10's value.", "zero_point_term_to_add_eV": {"r²SCAN+rVV10": -0.17}}, {"quantity": "adsorption energy", "definition": "The energy of the adsorbed complex less that of the reactants apart. It's negative where the gas binds, and includes a proton's move to a base. Only places near the reacting sites were searched.", "eV": {"r²SCAN+rVV10": -1.86, "HSE06-D3(BJ)": -1.74, "rev-vdW-DF2": -1.8, "RPBE": -0.97}, "agreement": "The slab's 3 methods with dispersion agree on the sign, and span 0.12 eV, or 6% of r²SCAN+rVV10's value. RPBE, without dispersion, has the same sign as r²SCAN+rVV10.", "zero_point_term_to_add_eV": {"r²SCAN+rVV10": 0.22}}, {"quantity": "reaction energy", "definition": "The energy of the products apart less that of the reactants apart. It's negative where the step releases energy. The surface after was relaxed from this path's end, and may not be in its lowest form.", "eV": {"r²SCAN+rVV10": -0.91, "HSE06-D3(BJ)": -0.82, "rev-vdW-DF2": -0.84, "RPBE": -0.95}, "agreement": "The slab's 3 methods with dispersion agree on the sign, and span 0.09 eV, or 10% of r²SCAN+rVV10's value. RPBE, without dispersion, has the same sign as r²SCAN+rVV10.", "zero_point_term_to_add_eV": {"r²SCAN+rVV10": 0.04}}, {"quantity": "reaction energy before anything leaves", "definition": "The energy of the path's end less that of the reactants apart.", "eV": {"r²SCAN+rVV10": -2.22, "HSE06-D3(BJ)": -2.14, "rev-vdW-DF2": -2.11, "RPBE": -1.47}, "agreement": "The slab's 3 methods with dispersion agree on the sign, and span 0.11 eV, or 5% of r²SCAN+rVV10's value. RPBE, without dispersion, has the same sign as r²SCAN+rVV10.", "zero_point_term_to_add_eV": {"r²SCAN+rVV10": 0.21}}, {"quantity": "desorption energy of what leaves", "definition": "The energy of the products apart less that of the path's end. It includes the surface's relaxation afterwards, and no barrier to it was searched for.", "eV": {"r²SCAN+rVV10": 1.31, "HSE06-D3(BJ)": 1.32, "rev-vdW-DF2": 1.27, "RPBE": 0.53}, "agreement": "The slab's 3 methods with dispersion agree on the sign, and span 0.05 eV, or 4% of r²SCAN+rVV10's value. RPBE, without dispersion, has the same sign as r²SCAN+rVV10.", "zero_point_term_to_add_eV": {"r²SCAN+rVV10": -0.17}}], "notes": ["In the adsorbed complex a proton is already shared or has passed to a base, and no other bond has changed. That is the lowest state found before the highest saddle.", "A separate search over sites and conformers found no product of this equation alone that lies more than 0.05 eV below this path's.", "The first search's path had its top at -1.30 eV from the reactants apart in r²SCAN+rVV10, and a saddle at which none of the step's bonds was clearly changing. So the search was repeated from another seed. That gave a path whose saddles and end reach -1.30 eV, and whose reaction energy, with any further reactions, is -0.92 eV. It was less sound or not clearly better, so this record gives the first. The first's reaction energy is -0.91 eV.", "No rate is given, since the barrier or the vibrations that were calculated don't support one."], "states": {"about": "All of these are r²SCAN+rVV10's, unless a key names another method. An atom's number is its place in the cell, and a bonded neighbour is any atom within about 1.3 times the sum of the covalent radii, which at a saddle can be a mere contact. Energies count from the surface before the step, with any arriving gas far away. An imaginary wavenumber is from DFT's curvature along a direction that the optimiser's model gave, so its size is roughly a lower limit. Stiff vibrations are the harmonic ones above 1300 cm⁻¹, of the atoms around the reacting bonds alone. A slab's gap and edges are those of the whole thin slab at its k-points, surface states and underside included, so they aren't the material's own. Where a molecule has no bound empty level, its LUMO is a state of its box. The dipole is the whole cell's, and is positive where its positive end is on top. Bader's charges are from VASP's smooth valence density, in basins that critic2 found, and in tests lay up to 0.23 e from those of our DFT code (about 6% of Si's, and 10% of H's). ", "in_order": [{"state": "the surface before the step", "is": "a minimum", "lengths_Å": {"Si84–N113": 1.71}, "stiff_vibrations_per_cm": [1572, 3529, 3615], "bonded_neighbours_Å": {"Si84": "O74 1.63, O78 1.64, N113 1.71, N77 1.72", "N113": "H114 1.01, H115 1.01, Si84 1.71"}, "bader_charges_e": {"Si84": 3.18, "N113": -1.66}, "gap_eV": {"r²SCAN+rVV10": 4.44, "HSE06-D3(BJ)": 5.19}, "band_edges_from_the_vacuum_eV": {"r²SCAN+rVV10": {"highest_filled": -5.59, "lowest_empty": -1.15}, "HSE06-D3(BJ)": {"highest_filled": -6.26, "lowest_empty": -1.06}}, "dipole_e_Å": -0.11}, {"state": "the first arriving gas", "is": "a molecule of HF", "lengths_Å": {"F116–H117": 0.92}, "stiff_vibrations_per_cm": [4055], "bonded_neighbours_Å": {"F116": "H117 0.92", "H117": "F116 0.92"}, "bader_charges_e": {"F116": -0.77, "H117": 0.77}, "homo_lumo_gap_eV": {"r²SCAN+rVV10": 9.72, "HSE06-D3(BJ)": 10.73}}, {"state": "the second arriving gas", "is": "a molecule of NH₃", "lengths_Å": {"N118–H119": 1.01}, "stiff_vibrations_per_cm": [1663, 1665, 3449, 3570, 3574], "bonded_neighbours_Å": {"N118": "H120 1.01, H119 1.01, H121 1.01", "H119": "N118 1.01"}, "bader_charges_e": {"N118": -1.23, "H119": 0.41}, "homo_lumo_gap_eV": {"r²SCAN+rVV10": 6.21, "HSE06-D3(BJ)": 6.75}}, {"state": "the adsorbed complex", "is": "a minimum off the path, the lowest that was found before the step's heavy atoms react, which may lie at another site", "energy_eV": -1.86, "lengths_Å": {"N118–H117": 1.1, "F116–H117": 1.42, "N118–H119": 1.02, "F116–H110": 1.55, "F116–H105": 1.73}, "bonded_neighbours_Å": {"H105": "O104 0.98", "H110": "O109 1.00", "F116": "none", "H117": "N118 1.10", "N118": "H121 1.01, H119 1.02, H120 1.04, H117 1.10", "H119": "N118 1.02"}, "bader_charges_e": {"H105": 0.72, "H110": 0.72, "F116": -0.8, "H117": 0.61, "N118": -1.36, "H119": 0.53, "sum over the atoms from the gas": 0.03}, "gap_eV": {"r²SCAN+rVV10": 4.39, "HSE06-D3(BJ)": 4.99}, "dipole_e_Å": 0.17}, {"state": "the path's start", "is": "a minimum", "energy_eV": -1.49, "lengths_Å": {"Si84–F116": 1.84, "N118–H117": 1.02, "N113–H119": 1.88, "F116–H117": 2.3, "N118–H119": 1.05, "Si84–N113": 1.76}}, {"state": "saddle 1", "is": "a saddle", "energy_eV": -1.35, "lengths_Å": {"Si84–F116": 1.79, "N118–H117": 1.02, "N113–H119": 1.31, "F116–H117": 2.46, "N118–H119": 1.3, "Si84–N113": 1.83}, "angles_deg": {"H117–F116–Si84": 111, "N113–Si84–F116": 82, "F116–H117–N118": 105, "H119–N118–H117": 106, "N118–H119–N113": 171, "Si84–N113–H119": 103}, "imaginary_wavenumber_per_cm": 710, "bonded_neighbours_Å": {"Si84": "O74 1.64, O78 1.67, F116 1.79, N113 1.83, N77 1.86", "N113": "H115 1.02, H114 1.02, H119 1.31, Si84 1.83", "F116": "Si84 1.79", "H117": "N118 1.02", "N118": "H121 1.01, H117 1.02, H120 1.03, H119 1.30", "H119": "N118 1.30, N113 1.31"}, "bader_charges_e": {"Si84": 3.21, "N113": -1.52, "F116": -0.87, "H117": 0.49, "N118": -1.3, "H119": 0.53}, "gap_eV": {"r²SCAN+rVV10": 4.07, "HSE06-D3(BJ)": 4.6}, "dipole_e_Å": 0.47}, {"state": "intermediate 1", "is": "a minimum", "energy_eV": -1.43, "lengths_Å": {"Si84–F116": 1.74, "N118–H117": 1.02, "N113–H119": 1.09, "F116–H117": 2.76, "N118–H119": 1.68, "Si84–N113": 1.9}}, {"state": "saddle 2", "is": "a saddle", "energy_eV": -1.3, "lengths_Å": {"Si84–F116": 1.67, "N118–H117": 1.01, "N113–H119": 1.05, "F116–H117": 3.06, "N118–H119": 1.82, "Si84–N113": 2.01}, "angles_deg": {"H117–F116–Si84": 121, "N113–Si84–F116": 79, "F116–H117–N118": 89, "H119–N118–H117": 116, "N118–H119–N113": 173, "Si84–N113–H119": 110}, "bonded_neighbours_Å": {"Si84": "O74 1.64, O78 1.71, F116 1.67, N77 1.79, N113 2.01", "N113": "H115 1.02, H114 1.02, H119 1.05, Si84 2.01", "F116": "Si84 1.67", "H117": "N118 1.01", "N118": "H121 1.01, H117 1.01, H120 1.02", "H119": "N113 1.05"}, "bader_charges_e": {"Si84": 3.21, "N113": -1.39, "F116": -0.87, "H117": 0.42, "N118": -1.28, "H119": 0.54}, "gap_eV": {"r²SCAN+rVV10": 4.28, "HSE06-D3(BJ)": 4.95}, "dipole_e_Å": 0.17}, {"state": "the path's end", "is": "a minimum", "energy_eV": -2.22, "lengths_Å": {"Si84–F116": 1.6, "N118–H117": 1.01, "N113–H119": 1.02, "F116–H117": 3.73, "N118–H119": 3.36, "Si84–N113": 3.93}, "bonded_neighbours_Å": {"Si84": "F116 1.60, O78 1.62, O74 1.62, N77 1.69", "N113": "H114 1.01, H119 1.02, H115 1.02", "F116": "Si84 1.60", "H117": "N118 1.01", "N118": "H121 1.01, H117 1.01, H120 1.02", "H119": "N113 1.02"}, "bader_charges_e": {"Si84": 3.22, "N113": -1.29, "F116": -0.86, "H117": 0.43, "N118": -1.28, "H119": 0.42}, "gap_eV": {"r²SCAN+rVV10": 4.47, "HSE06-D3(BJ)": 5.24}, "dipole_e_Å": -0.05}, {"state": "the surface after the step", "is": "a minimum", "lengths_Å": {"Si84–F116": 1.59}, "bonded_neighbours_Å": {"Si84": "F116 1.59, O74 1.62, O78 1.62, N77 1.70", "F116": "Si84 1.59"}, "bader_charges_e": {"Si84": 3.23, "F116": -0.85}, "gap_eV": {"r²SCAN+rVV10": 4.48, "HSE06-D3(BJ)": 5.27}, "band_edges_from_the_vacuum_eV": {"r²SCAN+rVV10": {"highest_filled": -6.01, "lowest_empty": -1.53}, "HSE06-D3(BJ)": {"highest_filled": -6.69, "lowest_empty": -1.43}}, "dipole_e_Å": -0.39}, {"state": "the first leaving gas", "is": "a molecule of NH₃", "lengths_Å": {"N113–H119": 1.01}, "stiff_vibrations_per_cm": [1662, 1664, 3447, 3569, 3570], "bonded_neighbours_Å": {"N113": "H119 1.01, H115 1.01, H114 1.01", "H119": "N113 1.01"}, "bader_charges_e": {"N113": -1.22, "H119": 0.4}, "homo_lumo_gap_eV": {"r²SCAN+rVV10": 6.21, "HSE06-D3(BJ)": 6.75}}, {"state": "the second leaving gas", "is": "a molecule of NH₃", "lengths_Å": {"N118–H117": 1.01}, "stiff_vibrations_per_cm": [1661, 1662, 3443, 3564, 3565], "bonded_neighbours_Å": {"H117": "N118 1.01", "N118": "H121 1.01, H120 1.01, H117 1.01"}, "bader_charges_e": {"H117": 0.39, "N118": -1.2}, "homo_lumo_gap_eV": {"r²SCAN+rVV10": 6.21, "HSE06-D3(BJ)": 6.76}}]}, "structures": {"about": "Positions in Å of the reacting groups and the atoms that hold them, with the vacuum along +z. The minima and saddles are r²SCAN+rVV10's. The slab is periodic in its plane, so two bonded atoms may be printed a cell apart.", "the path's start": "O74 6.60 0.98 14.71; N77 4.43 2.39 14.93; O78 6.56 3.87 14.96; Si84 6.19 2.35 15.55; N113 5.73 2.02 17.22; H114 6.28 2.49 17.93; H115 4.75 2.08 17.45; F116 7.89 2.33 16.23; H117 8.46 0.23 16.99; N118 7.62 -0.20 17.39; H119 6.83 0.49 17.32; H120 7.41 -1.09 16.85; H121 7.80 -0.43 18.36", "saddle 1": "O74 6.59 0.97 14.71; N77 4.43 2.40 14.91; O78 6.56 3.87 14.99; Si84 6.18 2.34 15.52; N113 5.64 1.96 17.23; H114 5.99 2.63 17.90; H115 4.63 1.90 17.34; F116 7.79 2.29 16.30; H117 8.05 0.28 17.70; N118 7.12 -0.11 17.76; H119 6.30 0.86 17.52; H120 7.07 -0.88 17.07; H121 7.01 -0.52 18.68", "saddle 2": "O74 6.63 1.00 14.69; N77 4.38 2.43 14.93; O78 6.57 3.76 14.83; Si84 6.06 2.29 15.52; N113 5.28 1.22 17.04; H114 4.84 1.82 17.74; H115 4.57 0.56 16.75; F116 7.23 2.49 16.70; H117 8.28 0.10 18.30; N118 7.39 -0.37 18.16; H119 6.05 0.68 17.52; H120 7.51 -1.02 17.38; H121 7.23 -0.94 18.98", "the path's end": "O74 6.60 1.03 14.70; N77 4.35 2.45 14.87; O78 6.81 3.73 14.98; Si84 5.98 2.39 15.33; N113 4.14 -0.45 17.33; H114 3.92 -0.90 18.21; H115 4.53 -1.17 16.72; F116 6.09 2.23 16.92; H117 8.37 -0.33 18.38; N118 8.24 0.06 17.45; H119 4.88 0.22 17.53; H120 7.87 -0.68 16.86; H121 7.53 0.78 17.52"}, "notes_on_the_results": {"doubts": ["At the path's start F116–H117 parted already. No saddle was located for that, and one may lie higher.", "At saddle 2 none of the step's own bonds is clearly forming or breaking: each is either well beyond a bond's length or little changed by the unstable mode, in which H115 moves most. So it's either a very loose saddle or that of another motion on the way, such as a group's turning. Values that rest on it are this path's, and a better path may lie lower."]}, "run_times": ["search for the step's paths with the learned potential PET-MAD and D3(BJ), 2 runs (121 atoms): 5,999 to 14,326 s each on 16 vCPUs (AMD EPYC, Intel Xeon).", "starts for a second search with the learned potential PET-MAD and D3(BJ), 2 runs (121 atoms): 324 to 413 s each on 8 vCPUs (Intel Xeon).", "searches for saddles and their ends with a learned potential, and not DFT, 2 runs (121 atoms): 133 to 327 s each on one shared H100.", "single points on a second search's paths with the learned potential PET-MAD and D3(BJ), 2 runs (121 atoms): 302 to 317 s each on 4 vCPUs (AMD EPYC, Intel Xeon).", "r²SCAN+rVV10 relaxation in VASP, with the learned potential PET-MAD choosing the steps, 20 runs (113 to 121 atoms): 129 to 1,966 s each on 32 vCPUs (AMD EPYC, Intel Xeon).", "r²SCAN+rVV10 single point in VASP, after a rough start in RPBE, 30 runs (113 to 121 atoms): 204 to 732 s each on 32 vCPUs (AMD EPYC, Intel Xeon).", "r²SCAN+rVV10 relaxation of a molecule in VASP, with the learned potential PET-MAD choosing the steps, 8 runs (2 to 4 atoms): 79 to 112 s each on 8 vCPUs (AMD EPYC, Intel Xeon).", "r²SCAN+rVV10 single point of a molecule in VASP, after a rough start in RPBE, 8 runs (2 to 4 atoms): 94 to 116 s each on 8 vCPUs (AMD EPYC, Intel Xeon).", "r²SCAN+rVV10 search for saddles and their ends in VASP, with the learned potential PET-MAD choosing the steps, 2 runs (121 atoms): 3,845 to 6,049 s each on 32 vCPUs (AMD EPYC).", "search for the lowest product with the learned potential PET-MAD and D3(BJ), 2 runs (117 to 121 atoms): 361 to 394 s each on 16 vCPUs (AMD EPYC, Intel Xeon).", "first guesses at the step's saddles with the learned potential PET-MAD and D3(BJ) (117 atoms): 310 s on 16 vCPUs (AMD EPYC).", "relaxations with a learned potential, and not DFT (113 atoms): 21 s on one shared H100.", "checks of the proposed structures with the learned potential PET-MAD and D3(BJ) (117 atoms): 51 s on 8 vCPUs (AMD EPYC).", "rev-vdW-DF2 single point of a molecule in VASP, after a rough start in RPBE, 6 runs (2 to 4 atoms): 27 to 40 s each on 8 vCPUs (AMD EPYC, Intel Xeon).", "RPBE single point of a molecule in VASP, after a rough start in RPBE, 6 runs (2 to 4 atoms): 16 to 21 s each on 8 vCPUs (AMD EPYC, Intel Xeon).", "HSE06-D3(BJ) single point of a molecule in VASP, after a rough start in RPBE, 6 runs (2 to 4 atoms): 24 to 30 s each on 8 vCPUs (AMD EPYC, Intel Xeon).", "rev-vdW-DF2 single point in VASP, after a rough start in RPBE, 10 runs (113 to 121 atoms): 122 to 357 s each on 16 vCPUs (AMD EPYC, Intel Xeon).", "RPBE single point in VASP, after a rough start in RPBE, 10 runs (113 to 121 atoms): 129 to 226 s each on 16 vCPUs (AMD EPYC, Intel Xeon).", "HSE06-D3(BJ) single point in VASP, after a rough start in RPBE, 10 runs (113 to 121 atoms): 280 to 426 s each on 32 vCPUs (AMD EPYC, Intel Xeon).", "r²SCAN+rVV10 force constants by finite differences in VASP, 10 runs (113 to 121 atoms): 2,064 to 8,283 s each on 32 vCPUs (AMD EPYC, Intel Xeon).", "r²SCAN+rVV10 force constants by finite differences in VASP, 6 runs (2 to 4 atoms): 263 to 497 s each on 8 vCPUs (AMD EPYC, Intel Xeon).", "search for adsorbed complexes with the learned potential PET-MAD and D3(BJ), 3 runs (121 atoms): 710 to 932 s each on 16 vCPUs (AMD EPYC)."]}